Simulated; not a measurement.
{"formula": "SrCuMnSe3", "space_group": "P2_1/m", "property": "orbital make-up of the electronic states", "method": {"name": "r²SCAN, with Löwdin's projections of the states", "program": "our DFT code", "known_error": "In our tests on 61 crystals, our DFT code and VASP agreed within 0.05 eV on a centre and 1 point on a share nine times in ten, but another choice of orbitals often changes a share by 10 to 60% of itself, and typically moves a centre by 0.1 eV, or by 0.3 for an early metal's d and 0.7 for a metal's p."}, "notes": ["Our DFT code projects the states on free atoms' orbitals, made orthogonal by Löwdin's method, and our own script averages over energy, so counts and shares are approximate.", "A shell's centre is the mean energy of the middle 80% of its filled states, over all its element's atoms, and its marks are the means around their 10% and 90% points. Its count includes its share of the bonds, so a formally empty shell has one too.", "Energies are from the Fermi level, and states are counted down to −12 eV, or −17 for Se 4p. A shell may have gaps between its marks, so its centre is a mean and needn't be a level. Weight in a distant band can pull a mark far out, and the centre too.", "Densities of states are of both spins, and are converged to about 5%, except beside narrow peaks and in dips. Those at the Fermi level are averaged over about 0.1 eV, so beside a steep edge they take in its tail.", "The rest of the states lies in shells that aren't named, such as most elements' outer s, or in no orbital, as between the atoms. Most metals' empty p shells aren't projected on, so their neighbours' counts and shares take in part of that weight.", "The empty d shell of Sr is projected on for the shares, and not for the counts.", "The d shell of Sr is wide enough to take in part of the neighbours' states, so its weight at the Fermi level can be too high.", "These states are calculated without spin–orbit coupling, which would split Se 4p.", "The remaining notes are on the crystal's structure and ground state.", "Without a U, r²SCAN can turn an insulating sulfide or selenide with moments into a metal, as r²SCAN did GaV₄S₈ in our tests, though most such metals had no gap in HSE06 either.", "r²SCAN can give a metal moments that are too large, or that the real one lacks, and can choose the wrong order."], "values": {"filled_shells": {"Cu 3d": {"electrons_per_atom": 9.7, "centre_eV": -2.31, "lower_mark_eV": -3.8, "upper_mark_eV": -0.9}, "Mn 3d": {"electrons_per_atom": 5.3, "centre_eV": -3.35, "lower_mark_eV": -4.4, "upper_mark_eV": -1.6}, "Se 4p": {"electrons_per_atom": 5.0, "centre_eV": -2.9, "lower_mark_eV": -4.9, "upper_mark_eV": -0.7}}, "states_at_the_fermi_level_per_eV_per_atom": 0.47, "mean_states_per_eV_per_atom_in_ranges_from_the_fermi_level": {"−1.5 to 0 eV": 0.73, "−0.3 to 0 eV": 0.49, "0 to 0.3 eV": 0.51, "0 to 1.5 eV": 0.12}, "shares_at_the_fermi_level_percent": {"Se 4p": 61, "Mn 3d": 17, "Cu 3d": 12, "Sr 4d": 5, "the rest": 4}, "states_at_the_fermi_level_per_eV_per_atom_of_its_element": {"Sr 4d": 0.14, "Cu 3d": 0.34, "Mn 3d": 0.49, "Se 4p": 0.57}}, "structure": {"cell": {"a": 8.114, "b": 3.979, "c": 8.784, "beta": 106.17}, "sites": [["Sr", "2e", 0.1993, 0.25, 0.243], ["Cu", "2e", 0.0773, 0.25, 0.5842], ["Mn", "2e", 0.6746, 0.25, 0.1519], ["Se", "2e", 0.1091, 0.25, 0.8681], ["Se", "2e", 0.551, 0.25, 0.8512], ["Se", "2e", 0.7608, 0.25, 0.4588]], "relaxed_in": "r²SCAN", "starting_structure": "a calculated one from the Alexandria database"}, "ground_state": {"method": "r²SCAN", "program": "our DFT code", "energy_above_hull_meV_per_atom": 64, "magnetic_order": "ferromagnetic"}, "notes_on_the_results": {"notes": ["Within 1.5 eV of the Fermi level the density of states, per eV and atom and averaged over about 0.1 eV, is highest (1.10) at −1.10 eV. Unaveraged, it is under 0.002, as in a gap or a very light band, from about +0.37 to +1.17 eV."]}, "run_times": {"this_property": ["Our DFT code, r²SCAN single point with density of states, 2 runs (12 atoms, 225 k-points, 1,224-point k-mesh for the density of states, spin-polarised): 1.9 to 2.3 min each on 16 vCPUs (AMD EPYC).", "Of these, the runs added for the analysis of the shells (methods run: r²SCAN) used 37 vCPU-minutes.", "Of these, the runs added for the analysis of the Fermi level (methods run: r²SCAN) used 31 vCPU-minutes.", "A calculation may also rest on runs that weren't added for it."]}}